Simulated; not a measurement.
{"formula": "Cu2MgSiS4", "space_group": "I-42m", "property": "point defect", "of": {"defect": "Si vacancy"}, "method": {"name": "r²SCAN supercell at one k-point, searched from several starting structures in PBEsol, corrected for its size, and set against HSE06's band edges", "program": "VASP 6.6.1, with our DFT code for the band edges and the permittivity, our DFT code for the search for higher spins, and pydefect 0.10.1 for the correction"}, "notes": ["The remaining notes are on the crystal's structure and ground state.", "r²SCAN puts Cu's and Ag's filled d levels too high, so such a compound's gap is typically 0.6 to 1.1 eV too narrow, and can close."], "caution": "Some of these results are doubtful; see the notes after them.", "structure": {"cell": {"a": 5.391, "c": 10.228}, "sites": [["Cu", "4d", 0, 0.5, 0.25], ["Mg", "2a", 0, 0, 0], ["Si", "2b", 0, 0, 0.5], ["S", "8i", 0.2249, 0.2249, 0.3742]], "relaxed_in": "r²SCAN", "starting_structure": "a calculated one from the Open Quantum Materials Database"}, "values": {"host_band_gap_eV": 2.98, "stable_charges": null, "transition_levels": [{"charges": "+2/0", "above_valence_band_eV": null, "below_conduction_band_eV": null}, {"charges": "0/-1", "above_valence_band_eV": null, "below_conduction_band_eV": null}, {"charges": "-1/-2", "above_valence_band_eV": null, "below_conduction_band_eV": null}, {"charges": "-2/-3", "above_valence_band_eV": null, "below_conduction_band_eV": null}, {"charges": "-3/-4", "above_valence_band_eV": null, "below_conduction_band_eV": null}], "formation_energy_with_fermi_level_at_valence_band_top_eV": {"+2": null, "+1": 3.77, "0": null, "-1": null, "-2": null, "-3": null, "-4": null}, "formation_energy_with_fermi_level_in_mid_gap_eV": null, "growth_for_these_energies": {"favours_the_defect": "most", "chemical_potentials_from_elements_at_0_K_eV": {"Si": -0.88}, "in_equilibrium_with": ["elemental Cu", "solid Cu₃SiS₄ from Alexandria", "solid Mg₂SiS₄ from the Materials Project", "solid MgS from the Materials Project"]}, "opposite_growth": {"chemical_potentials_from_elements_at_0_K_eV": {"Si": -0.8}, "in_equilibrium_with": ["elemental Cu", "solid Cu₃SiS₄ from Alexandria", "solid Cu₅Si₂S₇ (structure by analogy)"], "adds_to_formation_energy_eV": 0.08}, "unpaired_electrons": {"+2": 0, "0": null, "-1": null, "-2": null, "-3": null, "-4": null}}, "ground_state": {"method": "r²SCAN", "program": "our DFT code", "energy_above_hull_meV_per_atom": 3, "magnetic_order": "none"}, "notes_on_the_results": {"notes": ["Charges from +2 to −4 were calculated, in a supercell of 48 atoms whose images lie 9.9 Å apart. There, at one mean-value k-point, away from Γ, VASP relaxed 39 defect structures with PBEsol, and then, with r²SCAN, the best at each charge that the defect held. A relaxation stops, often at its first step in the second functional, once it is predicted to gain under 4 meV more in the first or 8 meV in the second, and that gain is counted. One that runs out of steps may have up to 50 meV left. The size correction (after Kumagai and Oba) uses a static permittivity of 8.2.", "Aligned by the mean electrostatic potential, HSE06's valence-band top lies 0.78 eV below r²SCAN's, and its conduction-band bottom 0.07 eV above r²SCAN's, whose gap is 2.13 eV with the supercell's settings. Unless it is said below, a deep level stays put while those edges move, so its depth changes by that edge's shift.", "At a charge of −4, its 4 nearest S (at first 2.14 Å away) move about 0.1 Å outwards. At a charge of −3, with one unpaired electron and 58% of the atoms' spin on two S and four Cu, its 4 nearest S (at first 2.14 Å away) move about 0.05 Å outwards. At a charge of −2, with two unpaired electrons, its 4 nearest S (at first 2.14 Å away) move about 0.05 Å outwards. At a charge of −1, with three unpaired electrons, its 4 nearest S (at first 2.14 Å away) move about 0.05 Å outwards. At a charge of 0, its 4 nearest S (at first 2.14 Å away) move by under 0.05 Å on average.", "These energies put the crystal 3 meV per atom above its competing phases of other formulas, which is within the functional's error, so it is taken as level with them, which narrows the chemical potentials' range or fixes them.", "Where a closed shell's last filled and first empty orbitals lay close in energy and were at least partly localised, our DFT code relaxed it in r²SCAN both without spin and as a triplet. For the charge of 0, where they lay 0.04 eV apart, the triplet lies 0.61 eV higher than the closed shell once the spread carriers have moved with the band edges (0.17 eV lower before). So the spin at 0 is unsure in r²SCAN. No state with opposed spins and no net moment was sought.", "At a charge of 0 at least one starting structure didn't settle, or rearranged the whole cell, and is left out. At a charge of −2 or above, the vacancy's holes can bond the anions around it in many ways. So further starting structures brought those anions together, or moved one towards the empty site. The most promising new structures, if any, were also relaxed in r²SCAN, and count where it finds them clearly lower. A still lower one isn't ruled out. The spin isn't settled, since with one unpaired electron the charge of −1 lies only about 0.10 eV higher than with three.", "This method gives each carrier all of its band edge's move from r²SCAN to HSE06, or none of it, though a carrier may really take a part. Carriers that several atoms near the defect share are given none, which may leave the calculated state too low at a charge of +2, +1, 0, −1, −2 and −3. So the energy at a charge of +2, 0, −1, −2 or −3 turns on that, and isn't settled. That leaves the list of stable charges, the formation energy in mid-gap and the levels (+2/0), (0/−1), (−1/−2), (−2/−3) and (−3/−4) unsettled.", "These further numbers aren't settled. At a charge of −3 the search for a trapped hole found one that is bound by 2.37 eV, but only 14% of it lies on its leading atom. The distortion that traps the hole costs 0.13 eV, so that its light would peak at 0.48 eV.", "With the Fermi level at the conduction-band bottom, Mg on Si's site and a distant vacancy of Mg together seem to cost less, so there this vacancy may turn into such a pair.", "With the Fermi level near enough to the conduction-band bottom its energy is below zero, so it would form until it had pushed the Fermi level back.", "The size correction reaches 4.8 eV, so the energy at a charge of −2, −3 and −4 is less sure. Its structure at a charge of +2 isn't described here, and may differ by bonds that are broken or made. Each charge's spin was chosen at a k-point that splits degenerate levels, and in PBEsol unless another came close there or a triplet was run as above, so a higher one may be the true one. HSE06 often makes so wide a gap too narrow, by a few tenths of an eV or, in the widest, by over 2 eV, so levels may lie further from one edge or both than is given, and one just inside the true gap may be missed. The edges' error also passes into the formation energies of charged states, and of those with a shallow or localised carrier.", "Separate calculations, on this crystal or similar ones, suggest that, at a charge of 0, −1, −2, −3 or −4, the vacancy may have a lower structure than this search found, in which an atom of another element has left its own site for the empty one. So the values that this is estimated to change most aren't given, and others may be off by some tenths of an eV. The other values and notes are for the structures that were found, which may persist behind a barrier that wasn't calculated."], "on_the_method": {"known_error": "This sort of defect wasn't checked systematically, but donors' levels deeper than 0.1 eV were 0.4 eV from measured ones on average, and anion vacancies' 0.6 eV; formation energies were 0.5 eV off for Schottky and Frenkel pairs, nearly all in halides, and a like calculation of neutral oxygen vacancies was 0.8 eV off."}}, "run_times": {"this_property": ["Our DFT code, r²SCAN single point (8 atoms, 75 k-points): 7 s on 4 vCPUs (Intel Xeon).", "Our DFT code, HSE06 single point with band energies (8 atoms, 75 k-points, bands at 4 k-points): 22 s on 16 vCPUs (Intel Xeon).", "Our DFT code, r²SCAN single point with band energies (8 atoms, 147 k-points, bands at 4 k-points): 7 s on 4 vCPUs (Intel Xeon).", "Our DFT code, r²SCAN DFPT Γ-point phonons, permittivity and Born charges with their ground state (8 atoms, 5×5×5 k-mesh, further k-points of its own for the field's response): 21 s on 16 vCPUs (AMD EPYC).", "pydefect, finite-size charge corrections, 45 runs: 1 to 4 s each on 4 vCPUs, summing to 1.8 min.", "Our DFT code, r²SCAN relaxation of a supercell's atoms, to compare its spins, 2 runs (47 atoms, 1 k-point): 63 s (2 steps) and 89 s (spin-polarised, 3 steps) on 4 vCPUs (Intel Xeon).", "Its runs, timed or not, include those on the perfect crystal, and any on an element, but not those behind its hull of competing phases."]}}